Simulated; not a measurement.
{"formula": "K(H2)(SH)", "space_group": "Pmc2_1", "property": "electric field gradients and quadrupole couplings", "method": {"name": "r²SCAN+rVV10", "program": "dft", "known_error": "In our tests on 74 crystals, 83 quadrupole couplings of various elements lay typically 10% from the measured ones, and within 25% four times in five, though small ones can be far off."}, "notes": ["The gradients are for atoms at rest. Vzz is the tensor's principal value of largest size. A coupling is the size of eQVzz/h, for the isotope's tabulated quadrupole moment Q (Stone, IAEA, INDC(NDS)-0833, 2021). A site's number counts its element's sites in the structure's order.", "Our tests had no ²H.", "The remaining notes are on the crystal's structure and ground state.", "The gap in r²SCAN+rVV10 is typically 20 to 30% too narrow, by our tests."], "values": {"sites": {"K": {"Vzz_1e21_V_per_m2": 3.85, "asymmetry": 0.26, "Vzz_axis": "along b", "isotope": "39K", "quadrupole_coupling_size_MHz": 5.61, "highest_NQR_line_MHz": 2.84}, "H1": {"Vzz_1e21_V_per_m2": 2.02, "asymmetry": 0.0, "isotope": "2H", "quadrupole_coupling_size_MHz": 0.139, "highest_NQR_line_MHz": 0.104}, "H2": {"Vzz_1e21_V_per_m2": 3.02, "asymmetry": 0.01, "isotope": "2H", "quadrupole_coupling_size_MHz": 0.209, "highest_NQR_line_MHz": 0.157}, "H3": {"Vzz_1e21_V_per_m2": 3.14, "asymmetry": 0.01, "isotope": "2H", "quadrupole_coupling_size_MHz": 0.217, "highest_NQR_line_MHz": 0.164}, "S": {"Vzz_1e21_V_per_m2": 17.4, "asymmetry": 0.04, "isotope": "33S", "quadrupole_coupling_size_MHz": 29.3, "highest_NQR_line_MHz": 14.6}}}, "structure": {"cell": {"a": 4.407, "b": 9.395, "c": 4.668}, "sites": [["K", "2a", 0, 0.1758, 0], ["H", "2b", 0.5, 0.0398, 0.3588], ["H", "2b", 0.5, 0.3898, 0.0761], ["H", "2b", 0.5, 0.4367, 0.9464], ["S", "2b", 0.5, 0.166, 0.5]], "relaxed_in": "r²SCAN+rVV10", "starting_structure": "a calculated one from the Alexandria database"}, "ground_state": {"method": "r²SCAN+rVV10", "program": "dft", "energy_above_hull_meV_per_atom": 43, "magnetic_order": "none"}, "run_times": {"this_property": ["r²SCAN+rVV10 single point with electric field gradients (10 atoms, 196 k-points): 24 s on 4 vCPUs (Intel Xeon)."]}}